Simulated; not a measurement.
{"formula": "Bi2Te3", "space_group": "R-3m", "property": "sound speeds, the Debye temperature, and rough estimates of the thermal conductivity", "method": {"name": "Christoffel's equation for sound, starting from the crystal as relaxed in r²SCAN+D3", "program": "dft", "run_in": "r²SCAN+D3", "by_quantity": ["Debye temperature, longitudinal speed of sound, transverse speed of sound: r²SCAN+D3, from the elastic constants"], "in_general": "The elastic constants, from strained cells in the ground state's own method, give the speeds and the Debye temperature. Cahill's model gives the conductivity of a glass, and Slack's formula a rough one for the crystal, with no scattering calculated and the anharmonicity guessed from Poisson's ratio. In our test on 51 measured crystals, with r²SCAN's elastic constants, Slack's was typically off by a factor of 2.6, either way. The ground state's own program gives the stresses. Our own scripts fit the elastic constants to them, and apply the published formulas."}, "structure": {"cell": {"a": 4.392, "c": 31.475}, "sites": [["Bi", "6c", 0, 0, 0.3982], ["Te", "3a", 0, 0, 0], ["Te", "6c", 0, 0, 0.2142]], "relaxed_in": "r²SCAN+D3", "starting_structure": "a measured one from the Crystallography Open Database"}, "values": {"longitudinal_sound_speed_of_a_polycrystal_in_km/s": 2.64, "shear_sound_speed_of_a_polycrystal_in_km/s": 1.55, "Debye_mean_of_the_sound_speeds_in_km/s": 1.66, "highest_sound_speed_in_any_direction_in_km/s": 3.19, "lowest_sound_speed_in_any_direction_in_km/s": 1.25, "acoustic_impedance_of_a_polycrystal_in_MRayl": 20.0, "Debye_temperature_from_the_elastic_constants_in_K": 151, "least_lattice_thermal_conductivity_at_300_K_by_Cahill's_model_in_W/(m_K)": 0.29, "lattice_thermal_conductivity_at_300_K_by_Slack's_formula_in_W/(m_K)": 3.1}, "notes_on_the_results": {"notes": ["Sound, from the elastic constants by the DFT code's r²SCAN+D3: in a polycrystal 2.64 km/s lengthwise and 1.55 in shear, from a bulk modulus of 28.8 GPa, a shear modulus of 18.2 GPa and a density of 7.59 g/cm³. Its acoustic impedance is 20.0 MRayl.", "The three waves' speeds in km/s are 3.02, 2.08 and 1.25 along a; 2.04, 1.58 and 1.58 along c. Over all directions they range from 1.25 to 3.19.", "Debye temperature: 151 K, from a mean speed of 1.66 km/s, which is over the single crystal's directions and weights the slowest waves most.", "Cahill's model gives 0.29 W/(m K) at 300 K for the conductivity that its lattice would have as a glass, which is roughly the least that it could have.", "Slack's formula gives 3.1 W/(m K) at 300 K, for 5 atoms in the primitive cell and a Grüneisen parameter of 1.45, which is only guessed from Poisson's ratio, 0.24. No scattering of phonons was calculated."]}, "run_times": {"this_calculation": ["r²SCAN+D3 relaxation in a fixed cell for the elastic constants, 4 runs (5 atoms, 392 k-points): from 25 s (3 steps) to 41 s (6 steps) on 16 vCPUs (Intel Xeon), summing to 2.0 min.", "r²SCAN+D3 relaxation in a fixed cell for the elastic constants (5 atoms, 392 k-points, 3 steps): 21 s on 4 vCPUs (Intel Xeon).", "r²SCAN+D3 single point for the elastic constants (5 atoms, 392 k-points): 6 s on 4 vCPUs (Intel Xeon).", "Together these used 34 vCPU-minutes."]}}